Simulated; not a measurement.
{"formula": "LiAgZrSe3", "space_group": "P2_1/m", "property": "orbital make-up of the electronic states", "method": {"name": "r²SCAN, with Löwdin's projections of the states", "program": "our DFT code", "known_error": "In our tests on 61 crystals, our DFT code and VASP agreed within 0.05 eV on a centre and 1 point on a share nine times in ten, but another choice of orbitals often changes a share by 10 to 60% of itself, and typically moves a centre by 0.1 eV, or by 0.3 for an early metal's d and 0.7 for a metal's p."}, "notes": ["Our DFT code projects the states on free atoms' orbitals, made orthogonal by Löwdin's method, and our own script averages over energy, so counts and shares are approximate.", "A shell's centre is the mean energy of the middle 80% of its filled states, over all its element's atoms, and its marks are the means around their 10% and 90% points. Its count includes its share of the bonds, so a formally empty shell has one too.", "Energies are from the valence-band top, and states are counted down to −12 eV, or −17 for Zr 4d and Se 4p. A shell may have gaps between its marks, so its centre is a mean and needn't be a level. Weight in a distant band can pull a mark far out, and the centre too.", "The shares of the highest filled and the lowest empty state are means over any states that are degenerate with them. Those within 0.3 eV can differ, since a flatter band nearby can outweigh that state.", "The rest of the states lies in shells that aren't named, such as most elements' outer s, or in no orbital, as between the atoms. Most metals' empty p shells aren't projected on, so their neighbours' counts and shares take in part of that weight.", "These states are calculated without spin–orbit coupling, which would split Se 4p.", "The remaining notes are on the crystal's structure and ground state.", "r²SCAN puts Cu's and Ag's filled d levels too high, so such a compound's gap is typically 0.6 to 1.1 eV too narrow, and can close."], "values": {"filled_shells": {"Ag 4d": {"electrons_per_atom": 9.8, "centre_eV": -4.09, "lower_mark_eV": -5.1, "upper_mark_eV": -2.1}, "Zr 4d": {"electrons_per_atom": 2.7, "centre_eV": null, "lower_mark_eV": null, "upper_mark_eV": -1.2}, "Se 4p": {"electrons_per_atom": 4.7, "centre_eV": -2.45, "lower_mark_eV": -4.5, "upper_mark_eV": -0.7}}, "shares_within_0.3_eV_of_the_valence_band_top_percent": {"Se 4p": 83, "Ag 4d": 9, "Zr 4d": 5, "the rest": 2}, "shares_within_0.3_eV_of_the_conduction_band_bottom_percent": {"Zr 4d": 77, "Se 4p": 15, "Ag 4d": 1, "the rest": 8}, "shares_of_the_highest_filled_state_percent": {"Se 4p": 82, "Ag 4d": 12, "Zr 4d": 6, "the rest": 1}, "shares_of_the_lowest_empty_state_percent": {"Zr 4d": 71, "Se 4p": 19, "Ag 4d": 1, "the rest": 9}}, "structure": {"cell": {"a": 7.98, "b": 3.868, "c": 9.162, "beta": 101.87}, "sites": [["Li", "2e", 0.1422, 0.25, 0.1457], ["Ag", "2e", 0.436, 0.25, 0.894], ["Zr", "2e", 0.8172, 0.25, 0.3395], ["Se", "2e", 0.3903, 0.25, 0.6113], ["Se", "2e", 0.7808, 0.25, 0.0373], ["Se", "2e", 0.9313, 0.25, 0.6512]], "relaxed_in": "r²SCAN", "starting_structure": "a calculated one from the Open Quantum Materials Database"}, "ground_state": {"method": "r²SCAN", "program": "our DFT code", "energy_above_hull_meV_per_atom": 49, "magnetic_order": "none"}, "notes_on_the_results": {"notes": ["Part of Zr 4d lies far down, among the s bands, which pull its lower mark down to −8.7 eV, and can pull its centre too, which comes out at −2.92 eV, so neither is given as a value."]}, "run_times": {"this_property": ["Our DFT code, r²SCAN single point with density of states (12 atoms, 84 k-points, 686-point k-mesh for the density of states): 45 s on 16 vCPUs (Intel Xeon)."]}}